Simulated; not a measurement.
{"formula": "CaNiSn4", "space_group": "Cmcm", "property": "orbital make-up of the electronic states", "method": {"name": "r²SCAN, with Löwdin's projections of the states", "program": "our DFT code", "known_error": "In our tests on 61 crystals, our DFT code and VASP agreed within 0.05 eV on a centre and 1 point on a share nine times in ten, but another choice of orbitals often changes a share by 10 to 60% of itself, and typically moves a centre by 0.1 eV, or by 0.3 for an early metal's d and 0.7 for a metal's p."}, "notes": ["Our DFT code projects the states on free atoms' orbitals, made orthogonal by Löwdin's method, and our own script averages over energy, so counts and shares are approximate.", "A shell's centre is the mean energy of the middle 80% of its filled states, over all its element's atoms, and its marks are the means around their 10% and 90% points. Its count includes its share of the bonds, so a formally empty shell has one too.", "Energies are from the Fermi level, and states are counted down to −12 eV, or −17 for Sn 5s and Sn 5p. A shell may have gaps between its marks, so its centre is a mean and needn't be a level. Weight in a distant band can pull a mark far out, and the centre too.", "Densities of states are of both spins, and are converged to about 5%, except beside narrow peaks and in dips. Those at the Fermi level are averaged over about 0.1 eV, so beside a steep edge they take in its tail.", "The rest of the states lies in shells that aren't named, such as most elements' outer s, or in no orbital, as between the atoms. Most metals' empty p shells aren't projected on, so their neighbours' counts and shares take in part of that weight.", "The empty d shell of Ca is projected on for the shares, and not for the counts.", "The d shell of Ca is wide enough to take in part of the neighbours' states, so its weight at the Fermi level can be too high.", "These states are calculated without spin–orbit coupling, which would split Sn 5p.", "The remaining notes are on the crystal's structure and ground state.", "r²SCAN puts grey tin, the reference for Sn, about 0.1 eV per atom too far below white tin, the metal (against the real difference in Mehl et al., arXiv:2010.07168). So a metal's formation energy can be about 0.1 eV too high for each Sn atom, as our fit to measured intermetallics also finds, with a wide scatter. That changes its energy above the hull only where elemental Sn is a competing phase."], "caution": "The crystal's structure or ground state is in some doubt; see the notes after the results.", "values": {"filled_shells": {"Ni 3d": {"electrons_per_atom": 8.9, "centre_eV": -2.07, "lower_mark_eV": -3.2, "upper_mark_eV": -1.1}, "Sn 5s": {"electrons_per_atom": 1.6, "centre_eV": -7.21, "lower_mark_eV": -10.1, "upper_mark_eV": -2.4}, "Sn 5p": {"electrons_per_atom": 2.8, "centre_eV": -3.1, "lower_mark_eV": -7.7, "upper_mark_eV": -0.7}}, "states_at_the_fermi_level_per_eV_per_atom": 0.42, "mean_states_per_eV_per_atom_in_ranges_from_the_fermi_level": {"−1.5 to 0 eV": 0.55, "−0.3 to 0 eV": 0.44, "0 to 0.3 eV": 0.42, "0 to 1.5 eV": 0.38}, "shares_at_the_fermi_level_percent": {"Sn 5p": 56, "Ni 3d": 17, "Sn 5s": 13, "Ca 3d": 9, "the rest": 5}, "states_at_the_fermi_level_per_eV_per_atom_of_its_element": {"Ca 3d": 0.22, "Ni 3d": 0.43, "Sn 5s": 0.083, "Sn 5p": 0.35}}, "structure": {"cell": {"a": 4.224, "b": 21.64, "c": 6.29}, "sites": [["Ca", "4c", 0, 0.3999, 0.25], ["Ni", "4c", 0, 0.6952, 0.25], ["Sn", "4a", 0, 0, 0], ["Sn", "4c", 0, 0.5765, 0.25], ["Sn", "8f", 0, 0.1983, -0.0026]], "relaxed_in": "r²SCAN", "starting_structure": "a calculated one from the Alexandria database"}, "ground_state": {"method": "r²SCAN", "program": "our DFT code", "energy_above_hull_meV_per_atom": 62, "magnetic_order": "none"}, "notes_on_the_results": {"notes": ["Within 1.5 eV of the Fermi level the density of states, per eV and atom and averaged over about 0.1 eV, is highest (0.92) at the lower end of that range. Within 1.5 eV of the Fermi level it is lowest (0.32) at +1.10 eV.", "The remaining notes are on the crystal's structure and ground state.", "The crystal's relaxation moved far from the starting structure."]}, "run_times": {"this_property": ["Our DFT code, r²SCAN single point with density of states, 2 runs (12 atoms, 486 k-points, 2,816-point k-mesh for the density of states): 56 s to 2.5 min each on 16 vCPUs.", "Of these, the runs added for the analysis of the shells (methods run: r²SCAN) used 15 vCPU-minutes.", "Of these, the runs added for the analysis of the Fermi level (methods run: r²SCAN) used 39 vCPU-minutes.", "A calculation may also rest on runs that weren't added for it."]}}